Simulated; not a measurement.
{"formula": "WGe2", "space_group": "Pnma", "property": "plasma frequency and Fermi velocity", "method": {"name": "r²SCAN", "program": "The DFT code and BoltzTraP2 26.3.1", "known_error": "In our tests on 28 metals, its plasma frequencies missed the measured ones by 13% in the median and were mostly too high, most of all in the magnets Fe and FeSn, at 1.7 and 2.6 times the measured."}, "notes": ["BoltzTraP2 interpolated the bands from 1260 irreducible k-points. The sums over the Fermi surface are at 300 K, without spin–orbit coupling. The plasma frequency is Drude's, unscreened. All electrons are taken to have one mean free path λ, which isn't calculated. Correlations that make electrons heavier are left out."], "caution": "The crystal's structure or ground state is in some doubt; see the notes after the results.", "values": {"plasma_frequency_eV": 1.63, "rms_fermi_velocity_1e5_m_per_s": 3.77, "resistivity_times_mean_free_path_1e-16_ohm_m2": 73.6, "lowest_plasma_frequency_eV": 1.47, "highest_plasma_frequency_eV": 1.81, "resistivity_times_mean_free_path_along_best_axis_1e-16_ohm_m2": 58.8, "resistivity_times_mean_free_path_along_worst_axis_1e-16_ohm_m2": 87.2}, "structure": {"cell": {"a": 6.377, "b": 3.466, "c": 8.538}, "sites": [["W", "4c", 0.2486, 0.25, 0.1706], ["Ge", "4c", 0.0645, 0.25, 0.8685], ["Ge", "4c", 0.1337, 0.25, 0.4598]], "relaxed_in": "r²SCAN", "starting_structure": "a calculated one from the Materials Project"}, "ground_state": {"method": "r²SCAN", "program": "dft", "energy_above_hull_meV_per_atom": 69, "magnetic_order": "none"}, "notes_on_the_results": {"notes": ["The plasma frequency is 1.81 eV along b, 1.59 along c and 1.47 along a, with a root mean square of 1.63.", "The resistivity times λ is 58.8 × 10⁻¹⁶ Ω m² along b, 81.4 along c and 87.2 along a, with a harmonic mean of 73.6.", "The remaining notes are on the crystal's structure and ground state.", "Learned potentials relaxed some other structures of this formula and put them higher, and DFT didn't calculate them, so one may still be lower."]}, "run_times": {"this_property": ["r²SCAN single point with band energies, 7 runs (12 atoms, 240 k-points): from 10 s (bands at 84 k-points) to 42 s (bands at 1,260 k-points) on 16 vCPUs, summing to 3.0 min.", "BoltzTraP2, band interpolation and Boltzmann transport, 4 runs (12 atoms, 4 bands): from 2 s (204 irreducible k-points) to 9 s (1,260 irreducible k-points) on 4 vCPUs (AMD EPYC), summing to 18 s.", "Together these used 49 vCPU-minutes."]}}